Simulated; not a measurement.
{"formula": "SrTcF6", "space_group": "R-3m", "property": "band gap", "method": {"name": "HSE06, without phonons or spin–orbit coupling", "program": "dft", "known_error": "In our one test on a magnet of a 4d or 5d metal HSE06's gap was about 2 eV wider than the measured one, and in 44 magnetic insulators of 3d metals it missed by 0.7 eV on average."}, "notes": ["The least direct gap is taken within one spin.", "Excitations within a partly filled d shell can absorb light far below this gap.", "Coordinates of k are in the reciprocal axes of the conventional cell.", "The remaining notes are on the crystal's structure and ground state.", "r²SCAN can choose the wrong magnetic order, or give one to a crystal that really has none."], "caution": "The crystal's structure or ground state is in some doubt; see the notes after the results.", "structure": {"cell": {"a": 7.225, "c": 7.112}, "sites": [["Sr", "3a", 0, 0, 0], ["Tc", "3b", 0, 0, 0.5], ["F", "18h", 0.1208, 0.8792, 0.6703]], "relaxed_in": "r²SCAN", "starting_structure": "a calculated one from the Alexandria database"}, "values": {"band_gap_eV": 4.31, "gap_type": "between opposite spins", "valence_top_at": "zone-boundary point k = (0.5, 0.5, 0)", "conduction_bottom_at": "zone-boundary point k = (0.5, 0.5, 0)", "least_direct_gap_eV": 5.76, "least_direct_gap_at": "zone-boundary point k = (0.5, 0.5, 0)"}, "ground_state": {"method": "r²SCAN", "program": "dft", "energy_above_hull_meV_per_atom": 7, "band_gap_eV": 2.69, "magnetic_order": "ferromagnetic", "kind_of_order_is_decided_in_this_method": false}, "notes_on_the_results": {"notes": ["The valence top is in the majority spin, and the conduction bottom in the other.", "The remaining notes are on the crystal's structure and ground state.", "The crystal's relaxation began in space group C2/m with 8 atoms in the primitive cell, and ended within 0.03 Å of the higher symmetry of space group R-3m.", "The crystal lies 7 meV per atom above another structure of this formula, one built by analogy with a form of BaIrF₆, in space group R-3.", "The magnetic order is undecided, since the lowest states are too close to rank with confidence.", "The gap depends on the order: in r²SCAN and on the same k-points, another state, with opposed spins and no net moment, has a gap that is 0.20 eV wider."]}, "run_times": {"this_property": ["HSE06 single point with band energies (8 atoms, 75 k-points, bands at 5 k-points, spin-polarised): 21 s on 16 vCPUs (Intel Xeon)."]}}